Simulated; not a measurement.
{"formula": "Mg2TeS", "space_group": "R3m", "property": "dielectric response", "method": {"name": "r²SCAN perturbation theory for the field, and r²SCAN+rVV10 finite displacements for the vibrations, at 0 K", "program": "dft", "known_error": "In our tests against measurements, in r²SCAN, electronic permittivities of main-group and closed-shell compounds were typically 4% too high (65 crystals), and static ones under 20 were 4% off (85, mostly measured at room temperature)."}, "notes": ["The indices and the reflectance, at normal incidence, hold well below the gap and above the vibrations, and the polarisability is by Clausius and Mossotti's relation. A single permittivity is a mean over directions, and the single index and the reflectance follow from the mean electronic permittivity. The principal indices are listed lowest first, and the birefringence is their spread.", "Tensors have x along a and y in the plane of a and b, and a Born tensor is that of the atom at its site's listed position, with a row for each direction of the field. An element's sites are numbered in the structure's order.", "The listed frequencies are harmonic, at Γ and transverse, with each degenerate set given once. Stability away from Γ wasn't calculated.", "The static permittivity is for a cell that keeps its shape, so it leaves out any part from a piezoelectric strain.", "The values leave out spin–orbit coupling.", "The remaining notes are on the crystal's structure and ground state.", "The gap in r²SCAN+rVV10 is typically 20 to 30% too narrow, by our tests.", "With spin–orbit coupling a gap in r²SCAN+rVV10 is usually too narrow, so it needn't be nearer the real one than the gap without."], "caution": "The crystal's structure or ground state is in some doubt; see the notes after the results.", "values": {"static_permittivity": 7.13, "electronic_permittivity": 4.5, "ionic_permittivity": 2.63, "refractive_index": 2.12, "principal_refractive_indices": [2.109, 2.128, 2.128], "birefringence": 0.02, "reflectance_below_the_gap": 0.129, "electronic_polarisability_Å3_per_formula_unit": 14.2, "static_permittivity_tensor": [[7.18, 0, 0], [0, 7.18, 0], [0, 0, 7.03]], "electronic_permittivity_tensor": [[4.53, 0, 0], [0, 4.53, 0], [0, 0, 4.45]], "born_charges_e": [{"site": "Mg1", "mean": 1.79, "tensor": [[1.8, 0, 0], [0, 1.8, 0], [0, 0, 1.77]]}, {"site": "Mg2", "mean": 2.03, "tensor": [[1.97, 0, 0], [0, 1.97, 0], [0, 0, 2.16]]}, {"site": "Te", "mean": -1.75, "tensor": [[-1.74, 0, 0], [0, -1.74, 0], [0, 0, -1.76]]}, {"site": "S", "mean": -2.07, "tensor": [[-2.02, 0, 0], [0, -2.02, 0], [0, 0, -2.16]]}], "infrared_active_frequencies_cm-1": [63, 194, 266, 267, 277, 351], "permittivity_that_each_adds": [0.04, 0.05, 0.56, 0.14, 1.59, 0.26], "other_optical_frequencies_cm-1": [], "highest_polar_longitudinal_frequency_cm-1": 394}, "structure": {"cell": {"a": 4.26, "c": 21.056}, "sites": [["Mg", "3a", 0, 0, 0], ["Mg", "3a", 0, 0, 0.4805], ["Te", "3a", 0, 0, 0.6124], ["S", "3a", 0, 0, 0.1159]], "relaxed_in": "r²SCAN+rVV10", "starting_structure": "a calculated one from the Materials Project"}, "ground_state": {"method": "r²SCAN+rVV10", "program": "dft", "energy_above_hull_meV_per_atom": 97, "magnetic_order": "none"}, "notes_on_the_results": {"notes": ["Of the 2.63 that the ions add to the mean permittivity, 1.59 comes from the vibration at 277 cm⁻¹ (kinetic energy 57% Mg and 41% S), 0.56 from that at 266 cm⁻¹ (83% Mg and 15% S) and 0.26 from that at 351 cm⁻¹ (71% Mg and 29% S). The polar vibrations' mean frequency, weighted by what each adds and taken over inverse squares, is 279 cm⁻¹. That leaves out those under 266 cm⁻¹, which together add only 0.08.", "The lowest optical vibration's kinetic energy is 39% S, 37% Mg and 24% Te, and the highest one's 71% Mg and 29% S.", "The remaining notes are on the crystal's structure and ground state.", "Another structure of this formula, one from Alexandria in space group I-42d, lies 42 meV per atom below the crystal."]}, "run_times": {"this_property": ["r²SCAN+rVV10 finite-difference Γ-point phonons with their ground state (4 atoms, 196 k-points): 13 s on 16 vCPUs (AMD EPYC).", "r²SCAN DFPT permittivity and Born charges with their ground state (4 atoms, 196 k-points, further k-points of its own for the field's response): 44 s on 4 vCPUs (AMD EPYC).", "Together these used 6.4 vCPU-minutes."]}}